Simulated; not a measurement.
{"formula": "Cr2Pt9In", "space_group": "P4/mmm", "property": "orbital make-up of the electronic states", "method": {"name": "r²SCAN, with Löwdin's projections of the states", "program": "our DFT code", "known_error": "In our tests on 61 crystals, our DFT code and VASP agreed within 0.05 eV on a centre and 1 point on a share nine times in ten, but another choice of orbitals often changes a share by 10 to 60% of itself, and typically moves a centre by 0.1 eV, or by 0.3 for an early metal's d and 0.7 for a metal's p."}, "notes": ["Our DFT code projects the states on free atoms' orbitals, made orthogonal by Löwdin's method, and our own script averages over energy, so counts and shares are approximate.", "A shell's centre is the mean energy of the middle 80% of its filled states, over all its element's atoms, and its marks are the means around their 10% and 90% points. Its count includes its share of the bonds, so a formally empty shell has one too.", "Energies are from the Fermi level, and states are counted down to −12 eV, or −17 for Cr 3d, In 5s and In 5p. A shell may have gaps between its marks, so its centre is a mean and needn't be a level. Weight in a distant band can pull a mark far out, and the centre too.", "Densities of states are of both spins, and are converged to about 5%, except beside narrow peaks and in dips. Those at the Fermi level are averaged over about 0.1 eV, so beside a steep edge they take in its tail.", "The rest of the states lies in shells that aren't named, such as most elements' outer s, or in no orbital, as between the atoms. Most metals' empty p shells aren't projected on, so their neighbours' counts and shares take in part of that weight.", "These states are calculated without spin–orbit coupling, which would split In 5p and Pt 5d.", "The remaining notes are on the crystal's structure and ground state.", "r²SCAN can give a metal moments that are too large, or that the real one lacks, and can choose the wrong order."], "caution": "The crystal's structure or ground state is in some doubt; see the notes after the results.", "values": {"filled_shells": {"Cr 3d": {"electrons_per_atom": 4.9, "centre_eV": -2.09, "lower_mark_eV": -5.3, "upper_mark_eV": -0.3}, "Pt 5d": {"electrons_per_atom": 9.0, "centre_eV": -3.51, "lower_mark_eV": -5.9, "upper_mark_eV": -1.0}, "In 5s": {"electrons_per_atom": 1.2, "centre_eV": -6.66, "lower_mark_eV": -9.4, "upper_mark_eV": -1.0}, "In 5p": {"electrons_per_atom": 2.1, "centre_eV": -4.83, "lower_mark_eV": -7.8, "upper_mark_eV": -1.5}}, "states_at_the_fermi_level_per_eV_per_atom": 0.92, "mean_states_per_eV_per_atom_in_ranges_from_the_fermi_level": {"−1.5 to 0 eV": 1.0, "−0.3 to 0 eV": 1.02, "0 to 0.3 eV": 0.88, "0 to 1.5 eV": 0.43}, "shares_at_the_fermi_level_percent": {"Pt 5d": 74, "Cr 3d": 20, "In 5p": 1, "the rest": 5}, "states_at_the_fermi_level_per_eV_per_atom_of_its_element": {"Cr 3d": 1.12, "Pt 5d": 0.91, "In 5s": 0.042, "In 5p": 0.092}}, "structure": {"cell": {"a": 3.938, "c": 11.821}, "sites": [["Cr", "2g", 0, 0, 0.3377], ["Pt", "1c", 0.5, 0.5, 0], ["Pt", "2e", 0, 0.5, 0.5], ["Pt", "2h", 0.5, 0.5, 0.3372], ["Pt", "4i", 0, 0.5, 0.1755], ["In", "1a", 0, 0, 0]], "relaxed_in": "r²SCAN", "starting_structure": "a calculated one from the Alexandria database"}, "ground_state": {"method": "r²SCAN", "program": "our DFT code", "energy_above_hull_meV_per_atom": 0, "magnetic_order": "antiferromagnetic", "kind_of_order_is_decided_in_this_method": false}, "notes_on_the_results": {"notes": ["Within 1.5 eV of the Fermi level the density of states, per eV and atom and averaged over about 0.1 eV, is highest (1.15) at −1.30 eV. Within 1.5 eV of the Fermi level it is lowest (0.13) at +1.35 eV.", "The remaining notes are on the crystal's structure and ground state.", "The magnetic order is undecided, since the lowest states are too close to rank with confidence.", "In its magnetic order, a distortion shifts atoms by up to 0.03 Å, which is averaged out in the structure that is given."]}, "run_times": {"this_property": ["Our DFT code, r²SCAN single point with density of states (48 atoms, 81 k-points, 510-point k-mesh for the density of states, spin-polarised): 11 min on 16 vCPUs (AMD EPYC)."]}}